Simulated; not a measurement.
{"material": "β-Al₀.₂₅Ga₁.₇₅O₃/β-Al₀.₇₅In₀.₂₅GaO₃ on β-Ga₂O₃(001)", "family": "junctions of β-Ga₂O₃'s alloys", "design": {"substrate": "beta-Ga2O3", "face": "001", "first": "beta-Al0.25Ga1.75O3", "second": "beta-Al0.75In0.25GaO3"}, "junction": "β-Al₀.₂₅Ga₁.₇₅O₃/β-Al₀.₇₅In₀.₂₅GaO₃ on β-Ga₂O₃(001)", "structure": "β-gallia", "substrate": "β-Ga₂O₃", "face": "(001)", "method": {"program": "dft", "version": "0.2.0 for most permittivities and relaxations of superlattices", "settings": "PAW at 520 eV. Each layer is relaxed in r²SCAN as a strained bulk crystal. Its band edges are those of a dielectric-dependent hybrid, which is PBE0 with its share of exact exchange set once to the inverse of the layer's electronic permittivity in r²SCAN. r²SCAN adds the shifts from a finer k-mesh and from spin–orbit coupling. The potentials at the atoms of an r²SCAN superlattice line up the two layers, whose middles are held while the interfaces relax, and the barriers are the mean of its two interfaces'."}, "check_against_measurements": {"summary": "The barrier for electrons was compared with 10 measured junctions of β-(Al,Ga)₂O₃ on β-Ga₂O₃ (Bhuiyan et al., 2020, 2021 and 2023; Wakabayashi et al., 2018), each a valence offset from photoemission plus measured gaps, with up to 52% Al, which was rounded to eighths. Its mean error was 0.07 eV in a value and 0.12 eV in a change between two junctions, but nine of the ten come from one laboratory and are uncertain by 0.15 to 0.2 eV, and four are on (100), which isn't offered here since its calculated value depends by up to 0.2 eV on where the alloy's cell is cut. The barrier for holes, on which the type of alignment rests, failed its check, and the face's effect, alloys with In or more Al, other substrates and the gaps are unchecked.", "properties": {"barrier for electrons": {"bar": "met", "least_change_taken_as_resolved": "0.2 eV"}}, "failed": {"barrier for holes": "an error in a change of 0.133 eV, against a bar of 0.06 and 0.125 for predicting no change"}}, "warnings": "An alloy is one small ordered cell, the interfaces are undoped, and the atoms don't vibrate. Whether a layer could be grown, or would relax its strain, separate or take another structure, is untested.", "definitions": "The barrier for electrons is the second layer's conduction edge less the first's, and that for holes is the first's valence edge less the second's. Of the four methods, the last is the result, and the only one that the check against measurements speaks of. The substrate only sets the lattice in the plane. Strain is positive under tension, against a lattice that in an alloy is interpolated linearly between calculated ones.", "barriers_from_the_first_layer_into_the_second_eV": {"r²SCAN": {"electrons": 0.244, "holes": -0.091}, "HSE06": {"electrons": 0.203, "holes": -0.085}, "dielectric-dependent hybrid": {"electrons": 0.255, "holes": 0.01}, "that hybrid with spin–orbit coupling": {"electrons": 0.255, "holes": 0.01}}, "calculated_alignment": "between straddling and staggered, as one barrier is under 0.1 eV", "layers": [{"material": "β-Al₀.₂₅Ga₁.₇₅O₃", "is_an_ordered_model_of_an_alloy": true, "strains_along_the_cell_vectors_in_the_plane_percent": [0.46, 0.53], "principal_strains_in_the_plane_percent": [0.46, 0.53], "strain_along_the_growth_percent": -0.31, "mean_bonds_A": {"Al–O": 1.949, "Ga–O": 1.999, "Ga–O in tetrahedra": 1.846}, "electronic_permittivity_r2scan": 3.67, "share_of_exact_exchange": 0.272, "orbitals_of_the_edges_r2scan": {"valence": {"O 2p": 0.985, "Ga 4p": 0.006, "Ga 3d": 0.006}, "conduction": {"O 2s": 0.313, "O 2p": 0.026, "Al 3s": 0.04, "Ga 4s": 0.609, "Ga 4p": 0.011}}, "gap_eV": {"r²SCAN": 3.146, "HSE06": 4.284, "dielectric-dependent hybrid": 5.231, "that hybrid with spin–orbit coupling": 5.231}, "structure_before_relaxing_A": {"symbols": ["O", "O", "O", "O", "O", "O", "O", "O", "O", "O", "O", "O", "Al", "Ga", "Ga", "Ga", "Ga", "Ga", "Ga", "Ga"], "cell": [[12.254, 0.0, 0.0], [0.0, 3.039, 0.0], [-1.379751, 0.0, 5.600458]], "positions": [[1.870137, 0.0, 0.61605], [7.997137, 1.5195, 0.61605], [5.723388, 0.0, 1.439318], [11.850388, 1.5195, 1.439318], [9.531107, 0.0, 2.4474], [3.404107, 1.5195, 2.4474], [1.343142, 0.0, 3.153058], [7.470142, 1.5195, 3.153058], [5.150861, 0.0, 4.16114], [-0.976139, 1.5195, 4.16114], [9.004112, 0.0, 4.984407], [2.877112, 1.5195, 4.984407], [7.654398, 0.0, 1.758544], [1.527398, 1.5195, 1.758544], [3.219851, 0.0, 3.841914], [9.346851, 1.5195, 3.841914], [10.868291, 0.0, 1.148094], [4.741291, 1.5195, 1.148094], [0.005958, 0.0, 4.452364], [6.132958, 1.5195, 4.452364]]}, "structure_after_relaxing_A": {"symbols": ["O", "O", "O", "O", "O", "O", "O", "O", "O", "O", "O", "O", "Al", "Ga", "Ga", "Ga", "Ga", "Ga", "Ga", "Ga"], "cell": [[12.254, 0.0, 0.0], [0.0, 3.039, 0.0], [-1.396486, 0.0, 5.599711]], "positions": [[1.843575, 0.0, 0.601526], [7.944416, 1.5195, 0.662049], [5.793474, 0.0, 1.457774], [11.838712, 1.5195, 1.433347], [9.459689, 0.0, 2.403429], [3.411451, 1.5195, 2.442727], [1.345476, 0.0, 3.159349], [7.452186, 1.5195, 3.119068], [5.154377, -0.0, 4.171498], [-1.017407, 1.5195, 4.142018], [8.970772, 0.0, 4.974599], [2.899218, 1.5195, 5.010889], [7.633197, -0.0, 1.765073], [1.512568, 1.5195, 1.756513], [3.24458, 0.0, 3.853358], [9.325012, 1.5195, 3.817096], [10.842099, -0.0, 1.146138], [4.790543, 1.5195, 1.178612], [-0.018542, 0.0, 4.432052], [6.149741, 1.5195, 4.47]]}}, {"material": "β-Al₀.₇₅In₀.₂₅GaO₃", "is_an_ordered_model_of_an_alloy": true, "strains_along_the_cell_vectors_in_the_plane_percent": [-0.11, 0.07], "principal_strains_in_the_plane_percent": [-0.11, 0.07], "strain_along_the_growth_percent": 0.21, "mean_bonds_A": {"In–O": 2.134, "Al–O": 1.952, "Ga–O in tetrahedra": 1.848}, "electronic_permittivity_r2scan": 3.5, "share_of_exact_exchange": 0.286, "orbitals_of_the_edges_r2scan": {"valence": {"O 2p": 0.982, "Ga 3d": 0.009}, "conduction": {"O 2s": 0.293, "O 2p": 0.071, "In 5s": 0.152, "Al 3s": 0.125, "Ga 4s": 0.345, "Ga 4p": 0.008}}, "gap_eV": {"r²SCAN": 3.299, "HSE06": 4.403, "dielectric-dependent hybrid": 5.495, "that hybrid with spin–orbit coupling": 5.496}, "structure_before_relaxing_A": {"symbols": ["O", "O", "O", "O", "O", "O", "O", "O", "O", "O", "O", "O", "In", "Al", "Al", "Al", "Ga", "Ga", "Ga", "Ga"], "cell": [[12.254, 0.0, 0.0], [0.0, 3.039, 0.0], [-1.343293, 0.0, 5.632885]], "positions": [[1.874148, 0.0, 0.619617], [8.001148, 1.5195, 0.619617], [5.732758, 0.0, 1.447651], [11.859758, 1.5195, 1.447651], [9.547039, 0.0, 2.461571], [3.420039, 1.5195, 2.461571], [1.363668, 0.0, 3.171314], [7.490668, 1.5195, 3.171314], [5.177949, 0.0, 4.185233], [-0.949051, 1.5195, 4.185233], [9.036559, 0.0, 5.013267], [2.909559, 1.5195, 5.013267], [7.665846, 0.0, 1.768726], [1.538846, 1.5195, 1.768726], [3.244861, 0.0, 3.864159], [9.371861, 1.5195, 3.864159], [10.875765, 0.0, 1.154741], [4.748765, 1.5195, 1.154741], [0.034942, 0.0, 4.478143], [6.161942, 1.5195, 4.478143]]}, "structure_after_relaxing_A": {"symbols": ["O", "O", "O", "O", "O", "O", "O", "O", "O", "O", "O", "O", "In", "Al", "Al", "Al", "Ga", "Ga", "Ga", "Ga"], "cell": [[12.254, 0.0, 0.0], [0.0, 3.039, 0.0], [-1.369982, 0.0, 5.64398]], "positions": [[1.860634, -0.0, 0.684577], [8.053417, 1.5195, 0.452719], [5.545358, 0.0, 1.35863], [11.956589, 1.5195, 1.500526], [9.674796, -0.0, 2.593518], [3.307702, 1.5195, 2.451292], [1.361342, 0.0, 3.170781], [7.562105, 1.5195, 3.339282], [5.035509, 0.0, 4.094743], [-0.94252, 1.5195, 4.248225], [9.186538, 0.0, 5.064156], [2.862041, 1.5195, 4.898845], [7.629882, -0.0, 1.793248], [1.511179, 1.5195, 1.809428], [3.173272, 0.0, 3.794444], [9.465097, 1.5195, 3.966608], [10.953146, -0.0, 1.218955], [4.554467, 1.5195, 1.057027], [0.052986, -0.0, 4.530886], [6.03664, 1.5195, 4.411907]]}}], "superlattice": {"thicknesses_A": {"β-Al₀.₂₅Ga₁.₇₅O₃": 14.0, "β-Al₀.₇₅In₀.₂₅GaO₃": 14.1}, "atoms_held": [1, 4, 7, 10, 13, 16, 19, 21, 23, 25, 26, 28, 31, 34, 37, 39, 41, 44, 46, 48, 51, 53, 54, 56, 58, 60, 63, 66, 69, 72, 75, 78, 80, 82, 85, 88, 91, 93, 95, 98], "structure_before_relaxing_A": {"symbols": ["O", "O", "O", "O", "O", "O", "O", "O", "O", "O", "O", "O", "O", "O", "O", "O", "O", "O", "O", "O", "O", "O", "O", "O", "O", "O", "O", "O", "O", "O", "Al", "Al", "Al", "Ga", "Ga", "Ga", "Ga", "Ga", "Ga", "Ga", "Ga", "Ga", "Ga", "Ga", "Ga", "Ga", "Ga", "Ga", "Ga", "Ga", "O", "O", "O", "O", "O", "O", "O", "O", "O", "O", "O", "O", "O", "O", "O", "O", "O", "O", "O", "O", "O", "O", "O", "O", "O", "O", "O", "O", "O", "O", "In", "In", "Al", "Al", "Al", "Al", "Al", "Al", "Al", "Al", "Ga", "Ga", "Ga", "Ga", "Ga", "Ga", "Ga", "Ga", "Ga", "Ga"], "cell": [[12.254, 0.0, 0.0], [0.0, 3.039, 0.0], [5.33783, 0.0, 28.109228]], "positions": [[1.843575, 0.0, 0.601526], [12.701089, 0.0, 6.201237], [11.304603, 0.0, 11.800948], [7.944416, 1.5195, 0.662049], [6.54793, 1.5195, 6.26176], [5.151444, 1.5195, 11.861471], [5.793474, 0.0, 1.457774], [4.396988, 0.0, 7.057485], [3.000502, 0.0, 12.657196], [11.838712, 1.5195, 1.433347], [10.442226, 1.5195, 7.033058], [9.04574, 1.5195, 12.632769], [9.459689, 0.0, 2.403429], [8.063203, 0.0, 8.00314], [6.666717, 0.0, 13.602851], [3.411451, 1.5195, 2.442727], [2.014965, 1.5195, 8.042438], [12.872479, 1.5195, 13.642149], [1.345476, 0.0, 3.159349], [12.20299, 0.0, 8.75906], [7.452186, 1.5195, 3.119068], [6.0557, 1.5195, 8.718779], [5.154377, 0.0, 4.171498], [3.757891, 0.0, 9.771209], [11.236593, 1.5195, 4.142018], [9.840107, 1.5195, 9.741729], [8.970772, 0.0, 4.974599], [7.574286, 0.0, 10.57431], [2.899218, 1.5195, 5.010889], [13.756732, 1.5195, 10.6106], [7.633197, 0.0, 1.765073], [6.236711, 0.0, 7.364784], [4.840225, 0.0, 12.964495], [1.512568, 1.5195, 1.756513], [12.370082, 1.5195, 7.356224], [10.973596, 1.5195, 12.955935], [3.24458, 0.0, 3.853358], [1.848094, 0.0, 9.453069], [9.325012, 1.5195, 3.817096], [7.928526, 1.5195, 9.416807], [10.842099, 0.0, 1.146138], [9.445613, 0.0, 6.745849], [8.049127, 0.0, 12.34556], [4.790543, 1.5195, 1.178612], [3.394057, 1.5195, 6.778323], [14.251571, 1.5195, 12.378034], [12.235458, 0.0, 4.432052], [10.838972, 0.0, 10.031763], [6.149741, 1.5195, 4.47], [4.753255, 1.5195, 10.069711], [9.938428, 0.0, 17.505845], [8.568446, 0.0, 23.149825], [3.877211, 1.5195, 17.273987], [14.761229, 1.5195, 22.917967], [13.623152, 0.0, 18.179898], [12.25317, 0.0, 23.823878], [7.780383, 1.5195, 18.321794], [6.410401, 1.5195, 23.965774], [5.49859, 0.0, 19.414786], [16.382608, 0.0, 25.058766], [11.385496, 1.5195, 19.27256], [10.015514, 1.5195, 24.91654], [10.809118, 0.0, 14.348069], [9.439136, 0.0, 19.992049], [8.069154, 0.0, 25.636029], [4.755881, 1.5195, 14.51657], [15.639899, 1.5195, 20.16055], [14.269917, 1.5195, 25.80453], [14.483285, 0.0, 15.272031], [13.113303, 0.0, 20.916011], [11.743321, 0.0, 26.559991], [8.505256, 1.5195, 15.425513], [7.135274, 1.5195, 21.069493], [5.765292, 1.5195, 26.713473], [6.380314, 0.0, 16.241444], [5.010332, 0.0, 21.885424], [15.89435, 0.0, 27.529404], [12.309817, 1.5195, 16.076133], [10.939835, 1.5195, 21.720113], [9.569853, 1.5195, 27.364093], [15.707676, 0.0, 18.614516], [14.337694, 0.0, 24.258496], [9.588973, 1.5195, 18.630696], [8.218991, 1.5195, 24.274676], [12.621048, 0.0, 14.971732], [11.251066, 0.0, 20.615712], [9.881084, 0.0, 26.259692], [6.658873, 1.5195, 15.143896], [5.288891, 1.5195, 20.787876], [16.172909, 1.5195, 26.431856], [6.77694, 0.0, 18.040223], [5.406958, 0.0, 23.684203], [12.632261, 1.5195, 17.878295], [11.262279, 1.5195, 23.522275], [9.500762, 0.0, 15.708174], [8.13078, 0.0, 21.352154], [6.760798, 0.0, 26.996134], [3.230416, 1.5195, 15.589195], [14.114434, 1.5195, 21.233175], [12.744452, 1.5195, 26.877155]]}, "structure_after_relaxing_A": {"symbols": ["O", "O", "O", "O", "O", "O", "O", "O", "O", "O", "O", "O", "O", "O", "O", "O", "O", "O", "O", "O", "O", "O", "O", "O", "O", "O", "O", "O", "O", "O", "Al", "Al", "Al", "Ga", "Ga", "Ga", "Ga", "Ga", "Ga", "Ga", "Ga", "Ga", "Ga", "Ga", "Ga", "Ga", "Ga", "Ga", "Ga", "Ga", "O", "O", "O", "O", "O", "O", "O", "O", "O", "O", "O", "O", "O", "O", "O", "O", "O", "O", "O", "O", "O", "O", "O", "O", "O", "O", "O", "O", "O", "O", "In", "In", "Al", "Al", "Al", "Al", "Al", "Al", "Al", "Al", "Ga", "Ga", "Ga", "Ga", "Ga", "Ga", "Ga", "Ga", "Ga", "Ga"], "cell": [[12.254, 0.0, 0.0], [0.0, 3.039, 0.0], [5.33783, 0.0, 28.109228]], "positions": [[1.870924, 0.0, 0.598203], [12.701089, 0.0, 6.201237], [11.296746, 0.0, 11.811711], [7.89512, 1.5195, 0.652026], [6.54793, 1.5195, 6.26176], [5.189719, 1.5195, 11.881152], [5.763915, 0.0, 1.418298], [4.396988, 0.0, 7.057485], [3.035644, 0.0, 12.686074], [11.850942, 1.5195, 1.466377], [10.442226, 1.5195, 7.033058], [9.040653, 1.5195, 12.645951], [9.448356, 0.0, 2.386154], [8.063203, 0.0, 8.00314], [6.701543, 0.0, 13.695631], [3.415917, 1.5195, 2.427838], [2.014965, 1.5195, 8.042438], [12.875487, 1.5195, 13.654821], [1.351425, 0.0, 3.163567], [12.20299, 0.0, 8.75906], [7.443175, 1.5195, 3.111292], [6.0557, 1.5195, 8.718779], [5.157661, 0.0, 4.16637], [3.757891, 0.0, 9.771209], [11.231733, 1.5195, 4.147409], [9.840107, 1.5195, 9.741729], [8.970772, 0.0, 4.974599], [7.578029, 0.0, 10.589565], [2.899218, 1.5195, 5.010889], [13.771151, 1.5195, 10.623247], [7.604394, 0.0, 1.765418], [6.236711, 0.0, 7.364784], [4.89749, 0.0, 13.001011], [1.520517, 1.5195, 1.756074], [12.370082, 1.5195, 7.356224], [10.959702, 1.5195, 12.968618], [3.248239, 0.0, 3.847756], [1.848094, 0.0, 9.453069], [9.323473, 1.5195, 3.810572], [7.928526, 1.5195, 9.416807], [10.860056, 0.0, 1.151225], [9.445613, 0.0, 6.745849], [8.038688, 0.0, 12.374739], [4.756449, 1.5195, 1.115395], [3.394057, 1.5195, 6.778323], [14.266016, 1.5195, 12.391175], [12.235458, 0.0, 4.432052], [10.836976, 0.0, 10.038673], [6.149741, 1.5195, 4.47], [4.759347, 1.5195, 10.084933], [9.913549, 0.0, 17.489829], [8.568446, 0.0, 23.149825], [3.911213, 1.5195, 17.266553], [14.761229, 1.5195, 22.917967], [13.623152, 0.0, 18.179898], [12.245964, 0.0, 23.813035], [7.780383, 1.5195, 18.321794], [6.41926, 1.5195, 23.980658], [5.49859, 0.0, 19.414786], [16.363566, 0.0, 25.031822], [11.385496, 1.5195, 19.27256], [10.034065, 1.5195, 24.937653], [10.82968, 0.0, 14.385136], [9.439136, 0.0, 19.992049], [8.100582, 0.0, 25.65451], [4.738979, 1.5195, 14.366589], [15.639899, 1.5195, 20.16055], [14.253442, 1.5195, 25.825986], [14.518389, 0.0, 15.322269], [13.113303, 0.0, 20.916011], [11.804556, 0.0, 26.589625], [8.452433, 1.5195, 15.367851], [7.135274, 1.5195, 21.069493], [5.728829, 1.5195, 26.682362], [6.341648, 0.0, 16.209702], [5.010332, 0.0, 21.885424], [15.83359, 0.0, 27.471631], [12.323442, 1.5195, 16.085032], [10.939835, 1.5195, 21.720113], [9.674261, 1.5195, 27.4256], [15.707676, 0.0, 18.614516], [14.308001, 0.0, 24.264321], [9.588973, 1.5195, 18.630696], [8.240607, 1.5195, 24.28382], [12.666727, 0.0, 14.999184], [11.251066, 0.0, 20.615712], [9.933878, 0.0, 26.304412], [6.578284, 1.5195, 15.090006], [5.288891, 1.5195, 20.787876], [16.14109, 1.5195, 26.387144], [6.766448, 0.0, 18.019181], [5.406958, 0.0, 23.684203], [12.639464, 1.5195, 17.881216], [11.262279, 1.5195, 23.522275], [9.458409, 0.0, 15.693847], [8.13078, 0.0, 21.352154], [6.732111, 0.0, 26.934736], [3.29307, 1.5195, 15.558032], [14.114434, 1.5195, 21.233175], [12.781562, 1.5195, 26.992419]]}}, "run_times": ["r²SCAN relaxation of a strained layer in the DFT code, 2 runs (20 atoms): 27 to 32 s each on 16 vCPUs (AMD EPYC).", "r²SCAN bands and permittivity of a strained layer in the DFT code, 2 runs (20 atoms): 79 to 83 s each on 16 vCPUs (AMD EPYC).", "r²SCAN, HSE06, dielectric-dependent hybrid and spin–orbit levels of a strained layer in the DFT code, 2 runs (20 atoms): 87 to 134 s each on 16 vCPUs (AMD EPYC, Intel Xeon).", "r²SCAN relaxation of the superlattice (100 atoms): 273 s on 16 vCPUs (Intel Xeon)."]}